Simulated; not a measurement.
{"formula": "CrRh6Al", "space_group": "P4/mmm", "property": "electric field gradients and quadrupole couplings", "method": {"name": "r²SCAN", "program": "dft", "known_error": "In our tests on 74 crystals, none a known magnet or with a U, 83 quadrupole couplings lay typically 10% from the measured ones, but small ones can be far off, and in four salts with nearly degenerate d orbitals Fe's Mössbauer splittings were mostly 1.6 to 3 times too large."}, "notes": ["The gradients are for atoms at rest. Vzz is the tensor's principal value of largest size. A coupling is the size of eQVzz/h, for the isotope's tabulated quadrupole moment Q (Stone, IAEA, INDC(NDS)-0833, 2021). A site's number counts its element's sites in the structure's order.", "The gradients are those of the magnetic state, whose order, uneven filling of the orbitals or slight distortion can give a site a gradient or an asymmetry that the structure's symmetry forbids. Where it makes a site's atoms differ, the largest is given. An NQR line leaves out the hyperfine field of that order, which would split it.", "The remaining notes are on the crystal's structure and ground state.", "r²SCAN puts the magnetic metals Cr, Fe and Co too low in energy beside many of their compounds, so one that has been made can seem unstable, most of all where that element is among its competing phases.", "r²SCAN can give a metal moments that are too large, or that the real one lacks, and can choose the wrong order."], "caution": "Some of these results are doubtful; see the notes after them.", "structure": {"cell": {"a": 5.351, "c": 3.789}, "sites": [["Cr", "1a", 0, 0, 0], ["Rh", "2f", 0, 0.5, 0], ["Rh", "4k", 0.2472, 0.2472, 0.5], ["Al", "1c", 0.5, 0.5, 0]], "relaxed_in": "r²SCAN", "starting_structure": "a calculated one from the Alexandria database"}, "values": {"sites": {"Cr": {"Vzz_1e21_V_per_m2": -0.84, "asymmetry": 0.0, "isotope": "53Cr", "quadrupole_coupling_size_MHz": 3.05, "highest_NQR_line_MHz": 1.53}, "Rh1": {"Vzz_1e21_V_per_m2": 3.85, "asymmetry": 0.34}, "Rh2": {"Vzz_1e21_V_per_m2": -2.93, "asymmetry": 0.38}, "Al": {"Vzz_1e21_V_per_m2": 0.18, "asymmetry": 0.0, "Vzz_axis": "along c", "isotope": "27Al", "quadrupole_coupling_size_MHz": 0.622, "highest_NQR_line_MHz": 0.187}}}, "ground_state": {"method": "r²SCAN", "program": "dft", "energy_above_hull_meV_per_atom": 44, "magnetic_order": "antiferromagnetic"}, "notes_on_the_results": {"notes": ["By Löwdin's projections, Al's p orbital along the axis of Vzz holds 0.75 electrons, and the two across it 0.77 each on average. These counts move charge from anions to cations, so they compare only between sites with like neighbours, and to about 0.03 electron. In our tests an imbalance of under 0.2 electron followed the gradient poorly.", "At Cr, Rh1 and Rh2, a coarser mesh of k-points may change the gradient by up to a quarter, or by 0.04 × 10²¹ V/m² where it is small."]}, "run_times": {"this_property": ["r²SCAN single point with electric field gradients, 2 runs (16 atoms, spin-polarised): 35 s (392 k-points) and 60 s (864 k-points) on 16 vCPUs (Intel Xeon).", "r²SCAN single point (16 atoms, 392 k-points, spin-polarised): 30 s on 16 vCPUs (Intel Xeon).", "Together these used 33 vCPU-minutes."]}}